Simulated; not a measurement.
{"formula": "Rb2BaCr2O8", "space_group": "R-3m", "property": "point defect", "of": {"defect": "O vacancy", "site": ["O", "6c", 0, 0, 0.3295]}, "method": {"name": "r²SCAN supercell at one k-point, searched from several starting structures in PBEsol, corrected for its size, and set against HSE06's band edges", "program": "VASP 6.6.1, with our DFT code for the band edges and the permittivity, our DFT code for the search for higher spins, and pydefect 0.10.1 for the correction", "known_error": "Seven anion vacancies' levels were 0.6 eV from measured ones on average; formation energies were 0.5 eV off for Schottky and Frenkel pairs, nearly all in halides, and a like calculation of neutral oxygen vacancies was 0.8 eV off."}, "notes": ["Charges from +2 to 0 were calculated, in a supercell of 52 atoms whose images lie 10.0 Å apart. There, at one mean-value k-point, away from Γ, VASP relaxed seven defect structures with PBEsol, and then, with r²SCAN, the best at each charge that the defect held. A relaxation stops, often at its first step in the second functional, once it is predicted to gain under 4 meV more in the first or 8 meV in the second, and that gain is counted. One that runs out of steps may have up to 50 meV left. The size correction (after Kumagai and Oba) uses a static permittivity taken as 6 to 42 by axis. In our DFT code's perturbation theory with r²SCAN a polar vibration is too near zero in frequency to fix the permittivity, and that vibration is taken as real and very soft.", "Only the nearest neighbours are listed, so longer bonds may be left out. In such a compound of Cr, HSE06's gap may be too wide as well as too narrow, and the levels' depths err with it. The edges' error also passes into the formation energies of charged states, and of those with a shallow or localised carrier.", "The remaining notes are on the crystal's structure and ground state.", "In a chromate or an alkali metal's vanadate, the gap in r²SCAN can be too wide, as four were by 15 to 23% in our tests."], "caution": "Some of these results are doubtful; see the notes after them.", "structure": {"cell": {"a": 5.788, "c": 22.318}, "sites": [["Rb", "6c", 0, 0, 0.2007], ["Ba", "3a", 0, 0, 0], ["Cr", "6c", 0, 0, 0.4027], ["O", "6c", 0, 0, 0.3295], ["O", "18h", 0.1548, 0.8452, 0.5731]], "relaxed_in": "r²SCAN", "starting_structure": "a calculated one from the Materials Cloud three-dimensional crystals database, as copied in the data set Massive Atomic Diversity"}, "values": {"host_band_gap_eV": 4.47, "stable_charges": [2, 1, 0], "further_charges_may_be_stable": true, "transition_levels": [{"charges": "+2/+1", "above_valence_band_eV": 2.79, "below_conduction_band_eV": 1.68}, {"charges": "+1/0", "above_valence_band_eV": 3.58, "below_conduction_band_eV": 0.89}], "formation_energy_with_fermi_level_at_valence_band_top_eV": {"+2": -4.63, "+1": -1.84, "0": null}, "formation_energy_with_fermi_level_in_mid_gap_eV": -0.16, "growth_for_these_energies": {"favours_the_defect": "most", "chemical_potentials_from_elements_at_0_K_eV": {"O": -2.19}, "in_equilibrium_with": ["solid Rb₂CrO₄ from the Materials Project", "solid Cr₂O₃ from the Materials Project", "solid RbBaCrO₄ (structure by analogy)"]}, "opposite_growth": {"chemical_potentials_from_elements_at_0_K_eV": {"O": -1.1}, "in_equilibrium_with": ["O₂ gas at 1000 K and 1 bar"], "adds_to_formation_energy_eV": 1.09}, "unpaired_electrons": {"+2": 0, "+1": 1, "0": null}}, "ground_state": {"method": "r²SCAN", "program": "our DFT code", "energy_above_hull_meV_per_atom": 0, "magnetic_order": "none"}, "notes_on_the_results": {"notes": ["Aligned by the mean electrostatic potential, HSE06's valence-band top lies 0.69 eV below r²SCAN's, and its conduction-band bottom 0.49 eV above r²SCAN's, whose gap is 3.29 eV with the supercell's settings. Unless it is said below, a deep level stays put while those edges move, so its depth changes by that edge's shift.", "At a charge of +2, one O atom nearby moves 1.7 Å, to lie between two empty sites, and then has 2 Cr at 1.77 Å, while 2 other O atoms move 1.5 to 1.6 Å. At a charge of +1, with one unpaired electron and 86% of the atoms' spin on two Cr, one O atom nearby moves 1.8 Å, to lie between two empty sites, and then has 2 Cr at 1.77 Å, while 2 other O atoms move 1.4 to 1.6 Å. At a charge of 0, its nearest Cr (at first 1.63 Å away) moves about 0.05 Å outwards.", "Where a closed shell's last filled and first empty orbitals lay close in energy and were at least partly localised, our DFT code relaxed it in r²SCAN both without spin and as a triplet. For the charge of 0, where they lay 0.79 eV apart, the triplet lies 0.15 eV higher than the closed shell. No state with opposed spins and no net moment was sought.", "It didn't settle on every site, so a lower one may have been missed. No run was made at a negative charge, since the search stops where PBEsol shows no level of the defect's own for more electrons, so such a state isn't ruled out.", "O₂ is taken as no richer than at 1000 K and 1 bar, and all else is at 0 K. With the Fermi level near enough to the valence-band top its energy is below zero, so it would form until it had pushed the Fermi level back.", "At some charges this defect may have a lower structure than the one that is described here, on this site or another. So the values that this is likeliest to change aren't given, and the others are for the structures that were found."]}, "run_times": {"this_property": ["Our DFT code, r²SCAN single point (13 atoms, 49 k-points): 7 s on 4 vCPUs (AMD EPYC).", "Our DFT code, HSE06 single point with band energies (13 atoms, 25 k-points, bands at 3 k-points): 34 s on 16 vCPUs (AMD EPYC).", "Our DFT code, r²SCAN single point with band energies (13 atoms, 108 k-points, bands at 4 k-points): 9 s on 4 vCPUs (AMD EPYC).", "Our DFT code, r²SCAN DFPT Γ-point phonons, permittivity and Born charges with their ground state (13 atoms, 49 k-points, further k-points of its own for the field's response): 21 s on 16 vCPUs (AMD EPYC).", "pydefect, finite-size charge corrections, 9 runs: 2 to 4 s each on 4 vCPUs, summing to 22 s.", "Our DFT code, r²SCAN relaxation of a supercell's atoms, to compare its spins, 2 runs (51 atoms, 1 k-point): 30 s (2 steps) and 4.1 min (spin-polarised, 4 steps) on 4 vCPUs (Intel Xeon).", "Its runs, timed or not, include those on the perfect crystal, and any on an element, but not those behind its hull of competing phases."]}}